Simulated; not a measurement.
{"series": "A molecule breaks one of a surface atom's bonds (the etchant: F₂; the proton's relay: none; the surface: Ge(110), with one H on each top Ge atom; the site: 1; the atom's end groups: H; the atom's bonds to the solid: 3; the kind of bond: one to the solid)", "what_changes": "the bond", "about": "These values are gathered from the members' own records, and the series may have further members that aren't given here. A pair of members is compared in the methods that have both. The methods disagree on it if two put it in opposite orders, each by more than any stated margin, and it's otherwise too close to tell if one is within that margin. Signs are counted likewise. A percentage is null where the mean size is within the margin. Agreement between methods doesn't show that they're right.", "quantities": [{"quantity": "the reaction energy, in eV", "methods_and_checks": [{"for": ["to *Ge (a back bond)"], "about": "Plane-wave PAW DFT on slabs in VASP 6.6.1, with no zero-point terms. A learned potential proposed the structures, r²SCAN+rVV10 converged them, and any other method is a single point on those. Where 17 saddles from the same search were set against experiments, mostly for small molecules on silicon and metals, r²SCAN+rVV10's energy from the gas was off by 0.38 eV on average (70% of their mean size), and too low in 16. Against seven measured activation energies of eliminations from silanes, halodisilanes and germanes in the gas, r²SCAN+rVV10 with zero-point terms was off by 0.18 eV on average (8%), and missed our mark on the changes between like reactions (0.28 eV off, or about 100% of their mean size). On those molecules ωB97M-V (7%) and CCSD(T) (5%) met our marks. The highest step of one atom's removal didn't predict the measured activation energies of eight whole etches of Si and SiO₂, and missed our mark. Three of those, all by halogens or their atoms, had a stage for which no path to a stable product was found, and the other five were off by 0.8 eV on average (about 80%). These checks, and any counts of repeated searches, are from calculations in our DFT code, another code. The quickest 26 of 28 steps that were searched afresh in both codes had the same sort of outcome, though in one a search found only a part of the path. Their r²SCAN+rVV10 barriers and other energies differed by a mean 0.018 eV (under 2%), and by at most 0.05 eV but for two reaction energies (0.13 and 0.28 eV), whose searches probably found different products. The other 2 weren't compared. RPBE has no dispersion term, so can put a state that dispersion binds, as it does a large adsorbed molecule, far too high. The methods' agreement is therefore also counted without it."}, {"for": ["to *GeH (a chain bond)"], "about": "Plane-wave PAW DFT on slabs in VASP 6.6.1, with no zero-point terms. A learned potential proposed the structures, r²SCAN+rVV10 converged them, and any other method is a single point on those. Where 17 saddles from the same search were set against experiments, mostly for small molecules on silicon and metals, r²SCAN+rVV10's energy from the gas was off by 0.38 eV on average (70% of their mean size), and too low in 16. Against seven measured activation energies of eliminations from silanes, halodisilanes and germanes in the gas, r²SCAN+rVV10 with zero-point terms was off by 0.18 eV on average (8%), and missed our mark on the changes between like reactions (0.28 eV off, or about 100% of their mean size). On those molecules ωB97M-V (7%) and CCSD(T) (5%) met our marks. The highest step of one atom's removal didn't predict the measured activation energies of eight whole etches of Si and SiO₂, and missed our mark. Three of those, all by halogens or their atoms, had a stage for which no path to a stable product was found, and the other five were off by 0.8 eV on average (about 80%). These checks, and any counts of repeated searches, are from calculations in our DFT code, another code. The quickest 26 of 28 steps that were searched afresh in both codes had the same sort of outcome, though in one a search found only a part of the path. Their r²SCAN+rVV10 barriers and other energies differed by a mean 0.018 eV (under 2%), and by at most 0.05 eV but for two reaction energies (0.13 and 0.28 eV), whose searches probably found different products. The other 2 weren't compared. RPBE has no dispersion term, so can put a state that dispersion binds, as it does a large adsorbed molecule, far too high. The methods' agreement is therefore also counted without it. A value “on a cluster” is a hybrid's on the slab, corrected to the named method on a cluster that is cut from it, and so isn't independent of that hybrid's."}], "members": [{"member": "to *Ge (a back bond)", "note": "Its own record lists a doubt. A search for the etchant's first reaction there has a record of its own. In the surface after the step F86 lies 1.9 Å under Ge49, where it may not get directly from the gas.", "r²SCAN+rVV10": -5.99, "HSE06-D3(BJ)": -5.75, "rev-vdW-DF2": -5.77, "RPBE": -5.42}, {"member": "to *GeH (a chain bond)", "note": "Its own record lists a doubt. A search for the etchant's first reaction there has a record of its own.", "r²SCAN+rVV10": -5.5, "HSE06-D3(BJ)": -5.28, "rev-vdW-DF2": -5.22, "RPBE": -4.61, "ωB97M-V on a cluster": -5.55}], "agreement": {"margin": 0.03, "all methods but RPBE and ωB97M-V on a cluster": {"on_each_member's_sign": {"agree": 2, "disagree": 0}, "on_each_pair's_order": {"agree": 1, "disagree": 0}}, "all methods": {"on_each_member's_sign": {"agree": 2, "disagree": 0}, "on_each_pair's_order": {"agree": 1, "disagree": 0}}, "HSE06-D3(BJ) against r²SCAN+rVV10": {"on_each_member's_sign": {"agree": 2, "disagree": 0}, "on_each_pair's_order": {"agree": 1, "disagree": 0}, "mean_difference": 0.23, "mean_absolute_difference_as_percent_of_the_mean_size": 4.0, "mean_absolute_difference_in_changes_between_members_as_percent_of_their_mean_size": 4.1}, "rev-vdW-DF2 against r²SCAN+rVV10": {"on_each_member's_sign": {"agree": 2, "disagree": 0}, "on_each_pair's_order": {"agree": 1, "disagree": 0}, "mean_difference": 0.25, "mean_absolute_difference_as_percent_of_the_mean_size": 4.4, "mean_absolute_difference_in_changes_between_members_as_percent_of_their_mean_size": 12.2}, "RPBE against r²SCAN+rVV10": {"on_each_member's_sign": {"agree": 2, "disagree": 0}, "on_each_pair's_order": {"agree": 1, "disagree": 0}, "mean_difference": 0.73, "mean_absolute_difference_as_percent_of_the_mean_size": 12.7, "mean_absolute_difference_in_changes_between_members_as_percent_of_their_mean_size": 65.3}}}]}